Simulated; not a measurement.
{"material": "amorphous SiO₂/largely crystalline HfO₂ with an oxide layer of 50% Nd and 50% W", "family": "dipole layers between amorphous silica and largely crystalline hafnia", "design": {"dopant": "W", "codopant": "Nd", "share": 50}, "added_cations_1e14_per_cm2": {"Nd": 3.63, "W": 3.63}, "method": "Learned potentials made this structure. NEP89 quenched the two films, and PET-MAD relaxed them, and then, with every mass set to 25 u, melted the middle of the stack at 5000 K, held it at 3200 K for 4.5 ps, cooled it to 1400 K in 9 ps and then to 100 K, and relaxed it. r²SCAN in our DFT code at 500 eV (PAW, Γ point, dipole correction) then relaxed it for up to 12 steps, towards 0.12 eV/Å. Atoms tagged 0 stayed where the potentials put them, and those tagged 2 moved as one body. The undoped stacks' and crystalline oxides' values were calculated beforehand in our DFT code, with the same PAW files. A threshold shift is the vacuum step of a blank, which is the same stack with a layer of HfO₂, less this stack's. The learned potential is poor for open 4f shells, so it melted La in place of Nd, and only the DFT relaxation tells the two apart. There Nd is trivalent, with its 4f electrons held in the core, so their levels are left out of the gap.", "check_against_measurements": "This method missed its check: for six elements, differences between mean shifts were 0.32 V off, where 0.25 was allowed and predicting no change gives 0.44. That supports a large change's direction, and not its size. The other quantities are unchecked. No measured shift was compared for Nd. No measured shift was compared for W.", "limits": "There is no silicon channel, gate metal or fixed charge, and the layer was put at the interface by hand. The potentials have no explicit long-range electrostatics. PET-MAD's energies favour large dipoles more than r²SCAN's do, so it probably exaggerates differences between layers. The slab's free faces can set its gap. The melt's height is fixed by an assumed volume for each oxide, which the added thickness mostly repeats.", "note": "This is one small glass. Its step scatters from glass to glass by 0.6 to 1.2 V, depending on the layer, so only the mean of many is a prediction. A state's shares are as our DFT code divides it among the atoms, and another division would give other shares.", "caution": "Some of these results are doubtful; see the notes after them.", "zero_of_the_shifts": "The blank only adds HfO₂ to HfO₂, which should shift nothing, yet its vacuum step lies 0.26 ± 0.05 V from that of the stack with no layer, for an unknown cause. So the zero of these shifts is unsure by about that much, and those from the blank were mostly more negative than the measured ones.", "threshold_shift_of_all_cells_V": {"mean": -0.322, "standard_error": 0.081, "cells": 128, "mean_from_the_stack_with_no_layer": -0.058}, "r2SCAN": {"vacuum_step_hafnia_less_silica_eV": 0.472, "slab_gap_eV": 2.854, "highest_filled_state_shares": {"O": 0.95, "Si": 0.0, "Hf": 0.05, "W": 0.0, "Nd": 0.0}, "lowest_empty_state_shares": {"O": 0.39, "Si": 0.0, "Hf": 0.06, "W": 0.53, "Nd": 0.03}, "threshold_shift_V": -2.132, "largest_force_left_eV_per_angstrom": 0.119, "dopants": {"Nd": {"effective_coordination_number": 4.97, "oxygen_bond_angstrom": 2.418, "share_of_its_oxygens_on_Si": 0.17, "share_of_its_oxygens_on_Hf": 0.67}, "W": {"effective_coordination_number": 4.47, "oxygen_bond_angstrom": 1.836, "share_of_its_oxygens_on_Si": 0.0, "share_of_its_oxygens_on_Hf": 0.68}}, "Si_O_Si_bridges": 47, "oxygens_on_one_Si": 2, "O_O_bonds": 0}, "structure_from_the_learned_potentials": {"cell_angstrom": [10.5, 10.5, 30.0], "elements": "O O O O O O Si O O O O Si O Si O O O O O O Si Si O O O Si O O Si Si O O Si O O O Si Si O O O Si O Si O Si O O O O O Si Si Si O O Si Si O Si O Si O Si O O O Si O O O Si O Hf Hf O O Hf O Hf Hf O O Hf O O Hf O O O O O Hf Hf Hf O O O O O O Hf O Hf O O O Hf O Hf O Hf Hf Hf O O Hf O O O O O O Hf O O O O O O O O Hf O O O Hf Hf O O Hf Hf O O O W O O O Nd O W O Nd Nd W Nd O O O O W O O O O O O O O", "tags": "01110010100100101010101110010100001011001011010001100111001001001101110112221122112222222111111122212222122211122111112121111222112112212122211111111111111111111111111111", "positions_angstrom": [[5.513, 0.102, 5.479], [9.618, 0.562, 9.724], [10.478, 6.281, 12.044], [6.282, 6.957, 10.166], [1.048, 9.253, 6.243], [4.401, 6.578, 8.367], [4.325, 3.508, 9.574], [0.268, 1.223, 5.438], [5.302, 0.31, 12.609], [9.171, 1.807, 7.424], [7.974, 6.078, 5.31], [3.409, 2.474, 11.946], [6.774, 4.021, 6.288], [9.333, 6.546, 8.052], [8.001, 0.241, 11.905], [2.059, 8.61, 8.556], [9.514, 8.757, 11.18], [5.366, 3.629, 8.37], [9.327, 6.619, 9.667], [2.837, 3.448, 8.93], [5.146, 7.666, 9.263], [8.251, 4.642, 6.088], [4.454, 4.823, 10.533], [8.05, 6.62, 12.069], [4.134, 3.648, 12.851], [6.03, 10.327, 8.493], [4.247, 4.987, 6.325], [6.288, 0.004, 10.067], [10.263, 1.562, 8.576], [2.508, 8.749, 10.095], [8.074, 7.434, 7.497], [4.642, 2.486, 6.071], [9.298, 1.867, 5.804], [9.106, 3.44, 5.366], [0.125, 0.499, 12.148], [2.879, 0.58, 5.978], [6.44, 10.235, 11.689], [1.494, 6.166, 11.37], [4.71, 0.629, 7.952], [7.489, 8.835, 5.383], [2.811, 1.254, 12.822], [4.408, 0.924, 6.362], [1.644, 7.667, 10.892], [1.686, 0.117, 12.392], [7.22, 0.104, 7.44], [4.23, 5.109, 12.114], [5.75, 8.758, 8.256], [9.016, 5.047, 7.478], [2.831, 7.26, 6.422], [1.988, 3.062, 11.348], [2.214, 10.105, 10.921], [1.318, 0.357, 6.358], [1.547, 7.996, 7.149], [1.553, 3.624, 9.889], [2.749, 5.77, 12.292], [1.289, 5.203, 10.096], [7.268, 7.373, 6.063], [4.265, 6.544, 6.745], [6.417, 8.626, 12.135], [5.257, 3.793, 6.757], [1.049, 0.831, 7.895], [6.487, 7.078, 11.763], [5.643, 7.14, 6.103], [7.098, 10.354, 5.828], [4.38, 2.257, 10.64], [4.079, 8.39, 10.252], [0.276, 7.023, 7.431], [9.426, 10.416, 11.208], [5.467, 6.078, 12.561], [0.236, 2.925, 9.307], [8.124, 0.929, 5.166], [9.349, 7.154, 11.177], [1.124, 6.583, 17.237], [0.433, 1.914, 24.403], [0.434, 7.169, 24.402], [5.686, 3.067, 24.825], [2.204, 8.52, 16.28], [10.061, 0.43, 19.402], [9.188, 8.319, 24.826], [9.185, 9.754, 23.298], [3.983, 5.738, 20.699], [8.8, 7.31, 20.844], [2.179, 8.317, 24.828], [7.433, 7.17, 24.407], [7.433, 0.665, 22.817], [3.933, 0.665, 22.815], [2.184, 4.503, 23.305], [5.684, 8.318, 24.834], [9.184, 5.876, 24.775], [6.357, 7.066, 19.968], [4.086, 7.336, 17.482], [9.422, 9.708, 21.071], [0.215, 8.004, 20.954], [1.001, 10.097, 15.658], [2.782, 1.305, 18.216], [3.652, 5.059, 18.879], [7.437, 3.391, 23.01], [3.934, 5.916, 22.82], [0.437, 5.908, 22.822], [7.808, 8.217, 18.125], [0.435, 3.382, 23.013], [3.933, 7.167, 24.406], [5.681, 0.627, 24.772], [2.183, 9.752, 23.296], [2.404, 4.589, 21.204], [0.434, 8.632, 23.003], [2.186, 5.874, 24.776], [5.685, 4.507, 23.301], [7.092, 4.0, 19.147], [3.864, 9.701, 20.469], [3.539, 7.472, 14.439], [5.683, 9.755, 23.302], [9.188, 4.505, 23.304], [7.575, 5.548, 20.605], [9.153, 5.745, 18.699], [9.187, 4.445, 21.179], [2.297, 7.806, 18.503], [5.839, 9.758, 21.188], [2.182, 3.064, 24.833], [10.037, 8.771, 15.936], [3.934, 3.39, 23.016], [1.208, 1.531, 19.683], [9.454, 2.338, 18.495], [9.658, 7.533, 17.392], [2.8, 9.754, 18.688], [9.183, 0.624, 24.77], [3.935, 8.638, 23.017], [0.433, 0.658, 22.818], [5.686, 4.678, 21.192], [4.218, 1.1, 19.773], [7.433, 5.917, 22.822], [0.123, 8.79, 18.937], [7.456, 8.844, 20.196], [9.184, 3.066, 24.83], [5.682, 5.876, 24.774], [1.254, 6.678, 19.918], [7.434, 1.921, 24.399], [7.93, 4.801, 17.509], [7.433, 8.639, 23.015], [2.182, 0.622, 24.769], [3.933, 1.917, 24.401], [4.585, 4.479, 17.306], [1.983, 9.375, 21.216], [8.635, 6.297, 16.072], [5.836, 1.352, 14.891], [10.321, 2.303, 16.81], [2.772, 0.545, 16.266], [1.774, 9.714, 13.73], [5.906, 8.718, 16.044], [6.381, 1.818, 20.282], [3.3, 5.162, 15.945], [7.2, 2.375, 15.24], [7.89, 0.336, 19.486], [0.594, 4.238, 19.871], [9.343, 5.302, 14.258], [2.393, 6.724, 15.555], [4.285, 9.984, 14.618], [0.304, 1.559, 15.207], [7.94, 3.266, 13.865], [3.678, 7.654, 20.095], [0.232, 0.462, 17.439], [5.861, 7.918, 17.611], [8.345, 1.384, 16.138], [6.231, 5.974, 17.363], [1.039, 6.172, 14.548], [9.339, 3.817, 16.217], [6.48, 3.66, 16.326], [5.519, 9.254, 18.758], [4.192, 2.622, 17.616], [1.348, 2.994, 17.429]]}, "structure_after_r2SCAN": {"cell_angstrom": [10.5, 10.5, 30.0], "elements": "O O O O O O Si O O O O Si O Si O O O O O O Si Si O O O Si O O Si Si O O Si O O O Si Si O O O Si O Si O Si O O O O O Si Si Si O O Si Si O Si O Si O Si O O O Si O O O Si O Hf Hf O O Hf O Hf Hf O O Hf O O Hf O O O O O Hf Hf Hf O O O O O O Hf O Hf O O O Hf O Hf O Hf Hf Hf O O Hf O O O O O O Hf O O O O O O O O Hf O O O Hf Hf O O Hf Hf O O O W O O O Nd O W O Nd Nd W Nd O O O O W O O O O O O O O", "tags": "01110010100100101010101110010100001011001011010001100111001001001101110112221122112222222111111122212222122211122111112121111222112112212122211111111111111111111111111111", "positions_angstrom": [[5.513, 0.102, 5.479], [9.62, 0.573, 9.709], [10.488, 6.32, 12.003], [6.306, 6.973, 10.153], [1.048, 9.253, 6.243], [4.401, 6.578, 8.367], [4.324, 3.549, 9.577], [0.268, 1.223, 5.438], [5.35, 0.368, 12.602], [9.171, 1.807, 7.424], [7.974, 6.078, 5.31], [3.409, 2.569, 11.946], [6.774, 4.021, 6.288], [9.333, 6.546, 8.052], [8.032, 0.304, 11.885], [2.059, 8.61, 8.556], [9.504, 8.79, 11.149], [5.366, 3.629, 8.37], [9.318, 6.628, 9.657], [2.837, 3.448, 8.93], [5.152, 7.664, 9.267], [8.251, 4.642, 6.088], [4.464, 4.883, 10.503], [8.069, 6.662, 12.06], [4.137, 3.742, 12.835], [6.03, 10.327, 8.493], [4.247, 4.987, 6.325], [6.306, 0.038, 10.051], [10.263, 1.562, 8.576], [2.526, 8.787, 10.09], [8.074, 7.434, 7.497], [4.642, 2.486, 6.071], [9.298, 1.867, 5.804], [9.106, 3.44, 5.366], [0.18, 0.514, 12.101], [2.879, 0.58, 5.978], [6.475, 10.291, 11.678], [1.502, 6.228, 11.328], [4.71, 0.629, 7.952], [7.489, 8.835, 5.383], [2.836, 1.34, 12.785], [4.408, 0.924, 6.362], [1.612, 7.74, 10.874], [1.756, 0.174, 12.352], [7.22, 0.104, 7.44], [4.245, 5.186, 12.085], [5.75, 8.758, 8.256], [9.016, 5.047, 7.478], [2.831, 7.26, 6.422], [1.981, 3.152, 11.344], [2.276, 10.173, 10.869], [1.318, 0.357, 6.358], [1.547, 7.996, 7.149], [1.547, 3.667, 9.872], [2.771, 5.857, 12.228], [1.295, 5.257, 10.051], [7.268, 7.373, 6.063], [4.265, 6.544, 6.745], [6.472, 8.68, 12.083], [5.257, 3.793, 6.757], [1.049, 0.831, 7.895], [6.512, 7.128, 11.752], [5.643, 7.14, 6.103], [7.098, 10.354, 5.828], [4.385, 2.321, 10.65], [4.082, 8.376, 10.254], [0.276, 7.023, 7.431], [9.452, 10.446, 11.206], [5.478, 6.147, 12.541], [0.245, 2.94, 9.281], [8.124, 0.929, 5.166], [9.351, 7.192, 11.158], [1.43, 6.902, 17.101], [0.757, 2.33, 24.244], [0.758, 7.585, 24.242], [6.01, 3.483, 24.666], [2.525, 8.818, 16.172], [10.408, 0.8, 19.286], [9.511, 8.734, 24.667], [9.508, 10.17, 23.138], [4.27, 6.088, 20.552], [9.13, 7.688, 20.678], [2.502, 8.732, 24.668], [7.757, 7.586, 24.247], [7.757, 1.081, 22.658], [4.257, 1.08, 22.656], [2.508, 4.919, 23.146], [6.008, 8.734, 24.675], [9.508, 6.292, 24.616], [6.697, 7.452, 19.8], [4.428, 7.618, 17.375], [9.755, 10.08, 20.931], [0.549, 8.358, 20.823], [1.242, 10.363, 15.589], [3.139, 1.671, 18.055], [3.913, 5.396, 18.738], [7.761, 3.807, 22.851], [4.258, 6.332, 22.66], [0.761, 6.323, 22.663], [8.13, 8.571, 17.994], [0.759, 3.798, 22.853], [4.257, 7.583, 24.247], [6.005, 1.043, 24.612], [2.506, 10.168, 23.137], [2.693, 4.96, 21.06], [0.757, 9.047, 22.844], [2.51, 6.29, 24.617], [6.009, 4.923, 23.141], [7.428, 4.277, 19.077], [4.194, 10.061, 20.303], [3.686, 7.759, 14.276], [6.007, 10.171, 23.143], [9.511, 4.921, 23.144], [7.892, 5.921, 20.462], [9.459, 6.037, 18.572], [9.524, 4.842, 21.032], [2.624, 8.159, 18.359], [6.173, 10.159, 21.021], [2.506, 3.48, 24.674], [10.315, 9.027, 15.832], [4.258, 3.806, 22.856], [1.575, 1.919, 19.479], [9.816, 2.734, 18.378], [9.928, 7.822, 17.304], [3.127, 10.106, 18.536], [9.506, 1.04, 24.611], [4.258, 9.054, 22.858], [0.757, 1.074, 22.659], [5.993, 5.084, 21.039], [4.585, 1.461, 19.586], [7.756, 6.333, 22.663], [0.456, 9.137, 18.806], [7.801, 9.224, 20.064], [9.508, 3.482, 24.671], [6.006, 6.292, 24.615], [1.559, 7.018, 19.765], [7.758, 2.337, 24.24], [8.231, 5.044, 17.414], [7.757, 9.054, 22.856], [2.506, 1.038, 24.609], [4.256, 2.333, 24.242], [4.853, 4.886, 17.155], [2.307, 9.752, 21.049], [8.903, 6.582, 15.994], [6.037, 1.55, 14.825], [10.6, 2.605, 16.648], [3.042, 0.838, 16.129], [1.886, 9.794, 13.68], [6.196, 8.974, 15.898], [6.724, 2.144, 20.237], [3.526, 5.485, 15.774], [7.376, 2.623, 15.144], [8.235, 0.706, 19.352], [0.882, 4.623, 19.736], [9.496, 5.531, 14.179], [2.55, 6.993, 15.407], [4.464, 10.147, 14.662], [0.556, 1.799, 15.057], [8.106, 3.519, 13.762], [3.991, 8.009, 19.957], [0.438, 0.772, 17.308], [6.184, 8.229, 17.503], [8.571, 1.709, 16.058], [6.561, 6.262, 17.298], [1.176, 6.414, 14.435], [9.626, 4.113, 16.059], [6.735, 3.965, 16.212], [5.804, 9.597, 18.584], [4.465, 3.027, 17.412], [1.65, 3.29, 17.17]]}, "notes_on_the_results": {"known_limit": "Where our DFT code holds a lanthanide's 4f shell in the core, it uses pslibrary's PAW files with an added f projector. That projector was set by agreement with VASP, so a repeat in VASP isn't wholly independent. "}, "run_times": ["melt and quench of 2 cells with the learned potential PET-MAD, 64 runs (170 atoms): 2,180 to 5,684 s each on 4 vCPUs (AMD EPYC, Intel Xeon).", "r²SCAN relaxation in our DFT code, 128 runs (170 atoms): 143 to 1,262 s each on 16 vCPUs (AMD EPYC, Intel Xeon).", "HSE06 single point in our DFT code, 4 runs (170 atoms): 430 to 771 s each on 16 vCPUs (AMD EPYC, Intel Xeon)."]}